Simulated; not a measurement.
{"formula": "CrP4", "space_group": "C2/c", "property": "sound speeds, the Debye temperature, and rough estimates of the thermal conductivity", "method": {"name": "Christoffel's equation for sound, starting from the crystal as relaxed in vdW-DF2", "program": "VASP 6.6.1", "run_in": "vdW-DF2", "by_quantity": ["Debye temperature, longitudinal speed of sound, transverse speed of sound: vdW-DF2, from the elastic constants"], "in_general": "The elastic constants, from strained cells in the ground state's own method, give the speeds and the Debye temperature. Cahill's model gives the conductivity of a glass, and Slack's formula a rough one for the crystal, with no scattering calculated and the anharmonicity guessed from Poisson's ratio. In our test on 51 measured crystals, with r²SCAN's elastic constants, Slack's was typically off by a factor of 2.6, either way. The ground state's own program gives the stresses. Our own scripts fit the elastic constants to them, and apply the published formulas."}, "caution": "Some of these results are doubtful; see the notes after them.", "structure": {"cell": {"a": 5.357, "b": 11.158, "c": 6.192, "beta": 111.88}, "sites": [["Cr", "4e", 0, 0.072, 0.25], ["P", "8f", 0.226, 0.2698, 0.8136], ["P", "8f", 0.2278, 0.4188, 0.3197]], "relaxed_in": "vdW-DF2", "starting_structure": "a calculated one from the Materials Project"}, "values": {"longitudinal_sound_speed_of_a_polycrystal_in_km/s": 6.44, "shear_sound_speed_of_a_polycrystal_in_km/s": 3.81, "Debye_mean_of_the_sound_speeds_in_km/s": 4.01, "highest_sound_speed_in_any_direction_in_km/s": 8.32, "lowest_sound_speed_in_any_direction_in_km/s": 1.65, "acoustic_impedance_of_a_polycrystal_in_MRayl": 21.9, "Debye_temperature_from_the_elastic_constants_in_K": 463, "least_lattice_thermal_conductivity_at_300_K_by_Cahill's_model_in_W/(m_K)": 1.01, "lattice_thermal_conductivity_at_300_K_by_Slack's_formula_in_W/(m_K)": null}, "notes_on_the_results": {"notes": ["Sound, from the elastic constants by VASP's vdW-DF2: in a polycrystal 6.44 km/s lengthwise and 3.81 in shear, from a bulk modulus of 75.1 GPa, a shear modulus of 49.5 GPa and a density of 3.40 g/cm³. Its acoustic impedance is 21.9 MRayl.", "The three waves' speeds in km/s are 8.05, 5.46 and 4.20 along a; 7.53, 5.55 and 1.65 along b; 5.98, 4.70 and 1.95 along c. Over all directions they range from 1.65 to 8.32.", "Debye temperature: 463 K, from a mean speed of 4.01 km/s, which is over the single crystal's directions and weights the slowest waves most.", "Cahill's model gives 1.01 W/(m K) at 300 K for the conductivity that its lattice would have as a glass, which is roughly the least that it could have.", "In vdW-DF2 it is a metal, whose electrons carry and scatter heat, so Slack's estimate is left out.", "A strain moves atoms by up to 0.08 Å, so a constant may depend on the strain's size."]}, "run_times": {"this_calculation": ["The learned potential PET-OMat, finite-difference Hessian to precondition DFT's relaxation, 9 runs (10 atoms): 10 to 12 s each on 4 vCPUs (AMD EPYC), summing to 1.7 min.", "VASP, vdW-DF2 relaxation in a fixed cell for the elastic constants, 9 runs (10 atoms, 1,210 k-points, spin-polarised): from 30 min (4 steps) to 3.8 h (7 steps) on 16 vCPUs, summing to 12 h.", "VASP, vdW-DF2 single point for the elastic constants (10 atoms, 1,210 k-points, spin-polarised): 21 min on 16 vCPUs (Intel Xeon).", "Together these used 204 vCPU-hours."]}}